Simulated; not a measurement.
{"formula": "Ba3MoN3", "space_group": "P6_3/m", "property": "electric field gradients and quadrupole couplings", "method": {"name": "r²SCAN+rVV10", "program": "dft", "known_error": "In our tests on 74 crystals, 83 quadrupole couplings of various elements lay typically 10% from the measured ones, and within 25% four times in five, though small ones can be far off."}, "notes": ["The gradients are for atoms at rest. Vzz is the tensor's principal value of largest size. A coupling is the size of eQVzz/h, for the isotope's tabulated quadrupole moment Q (Stone, IAEA, INDC(NDS)-0833, 2021)."], "caution": "The crystal's structure or ground state is in some doubt; see the notes after the results.", "values": {"sites": {"Ba": {"Vzz_1e21_V_per_m2": 6.38, "asymmetry": 0.19, "isotope": "137Ba", "quadrupole_coupling_size_MHz": 36.4, "highest_NQR_line_MHz": 18.3}, "Mo": {"Vzz_1e21_V_per_m2": 30.2, "asymmetry": 0.0, "isotope": "95Mo", "quadrupole_coupling_size_MHz": 16.1, "highest_NQR_line_MHz": 4.82}, "N": {"Vzz_1e21_V_per_m2": 4.6, "asymmetry": 0.58, "Vzz_axis": "along c", "isotope": "14N", "quadrupole_coupling_size_MHz": 2.27, "highest_NQR_line_MHz": 2.04}}}, "structure": {"cell": {"a": 8.358, "c": 5.559}, "sites": [["Ba", "6h", 0.3565, 0.0915, 0.25], ["Mo", "2c", "1/3", "2/3", 0.25], ["N", "6h", 0.1234, 0.6862, 0.25]], "relaxed_in": "r²SCAN+rVV10", "starting_structure": "a calculated one from the Materials Project"}, "ground_state": {"method": "r²SCAN+rVV10", "program": "dft", "energy_above_hull_meV_per_atom": 17, "magnetic_order": "none"}, "notes_on_the_results": {"notes": ["By Löwdin's projections, N's p orbital along the axis of Vzz holds 1.24 electrons, and the two across it 1.42 each on average. These counts move charge from anions to cations, so they compare only between sites with like neighbours, and to about 0.03 electron. In our tests an imbalance of under 0.2 electron followed the gradient poorly.", "The remaining notes are on the crystal's structure and ground state.", "The ground state's bands, in r²SCAN+rVV10, touch or overlap only slightly, and that functional can close a real gap."]}, "run_times": {"this_property": ["r²SCAN+rVV10 single point with electric field gradients (14 atoms, 324 k-points): 20 s on 16 vCPUs (Intel Xeon).", "r²SCAN+rVV10 single point (14 atoms, 324 k-points): 15 s on 16 vCPUs (AMD EPYC).", "Together these used 9.3 vCPU-minutes."]}}